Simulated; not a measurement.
{"molecule": "Ni(C2H4)(CO)3", "what": "The cross section and rate for the ionisation of tricarbonyl(ethylene)nickel by electrons, with its polarisability, in the gas", "formula": "C5H4NiO3", "ligands": {"C2H4": "ethylene", "CO": "carbonyl"}, "about": "Each species is calculated as one molecule in vacuum, in its lowest form found. Molecules are chosen to fill series, and some have never been made.", "series": ["The ions of M(C2H4)(CO)3, in the gas", "The ions of Ni(CO)3L (L neutral), in the gas", "The ions of Ni(C2H4)(CO)ₙ, in the gas"], "method": {"structure": "The lowest form found of the neutral, a singlet, from starts that the learned potential OrbMol-v2 proposed. It was relaxed in ωB97X-D3(BJ), in PySCF.", "cross_section": "The binary-encounter-Bethe (BEB) model of Kim and Rudd (Phys. Rev. A 50, 3954), a formula with no fitted constant, on the binding and kinetic energies of Hartree–Fock orbitals from PySCF 2.15.1. Those are in def2-TZVP. The level with the largest share (58%) of the orbital that ωB97X-D3(BJ)'s ion lacks is moved to ωB97M-V's vertical ionisation energy, as is any that lies above that, and the others keep Hartree–Fock's energies, which are often too deep. The rates depend strongly on those levels, so they're rougher than the peak. It's the total over all the ions that a collision gives, but leaves out excitation followed by autoionisation. Orbitals of like energies are listed together. Atoms beyond Ne have that basis uncontracted, and SBKJC core potentials, after Huo and Kim (Chem. Phys. Lett. 319, 576). Ionisation from those cores is left out.", "on_G₀W₀'s_levels": "The same sum, on ωB97X-D3(BJ)'s orbitals in that basis, with their binding energies from PySCF's G₀W₀ (density-fitted, by analytic continuation), and with no level moved. Each estimates a band of the photoelectron spectrum, without spin–orbit coupling, though beyond about 20 eV a real band often breaks up into satellites. Levels that DFT puts deeper than 40 eV only keep DFT's energies, and are marked so. A level's make-up is Löwdin's, in the free atoms' orbitals.", "dipole_and_polarisability": "ωB97M-V without its VV10 term, in PySCF, with all electrons in x2c-TZVPPall and diffuse functions. The polarisability is the electronic part alone, from the dipole in small static fields."}, "checks_against_measurements": ["On 1 measured peak cross section of a transition metal's compound, BEB on Hartree–Fock's levels is off by 0.30 Å² (2.0%), but that is too few to judge. BEB on G₀W₀'s levels is off by 9.7%.", "The rates, and the cross sections away from the peak, aren't checked.", "On 23 measured first photoelectron bands of transition metals' compounds (mostly closed shells), G₀W₀ is off by a mean of 0.25 eV (2.6%) and at most 0.7 eV, which passes the limit of 5% that was set beforehand. Their deeper levels aren't checked.", "On 16 measured polarisabilities (of hydrides, halides, three metallocenes and OsO4), ωB97M-V is off by a mean of 0.31 Å³ (3.6%), which passes the limit of 6% that was set beforehand, as do its trends. It had no case like this one, so this counts as unchecked."], "doubts": ["Some of these results are doubtful; see the notes after them."], "vertical_ionisation_energy_eV": {"ωB97M-V": 7.7, "PBE0-D3(BJ)": 7.82, "r²SCAN-D4": 8.31, "B2GP-PLYP-D3(BJ)": 9.77}, "Hartree–Fock_orbitals_[binding_eV,kinetic_eV,electrons]": [[9.4, 152.7, 2], [9.6, 121.0, 2], [10.4, 157.5, 2, "moved to the ionisation energy"], [11.7, 196.9, 2], [12.3, 181.5, 2], [12.5, 143.7, 2], [14.2, 29.5, 2], [16.4, 37.4, 2], [17.0, 71.8, 4], [17.3, 55.2, 12], [18.0, 30.2, 2], [18.4, 49.5, 2], [21.9, 68.9, 6], [22.2, 36.3, 2], [28.6, 39.4, 2], [41.0, 77.8, 6], [85.3, 125.8, 6], [131.2, 66.3, 2], [308.2, 436.1, 10], [562.0, 794.4, 6]], "BEB_cross_section_Å²": {"8 eV": 0.0194, "10 eV": 0.21, "12 eV": 0.564, "15 eV": 1.28, "20 eV": 3.32, "30 eV": 7.98, "50 eV": 12.9, "70 eV": 14.7, "100 eV": 15.3, "200 eV": 13.7, "500 eV": 8.95, "1000 eV": 5.7}, "its_peak": {"eV": 102, "Å²": 15.3}, "BEB_rate_coefficient_for_Maxwellian_electrons_m³_per_s": {"kT = 2 eV": {"value": 3.1e-16, "with_the_methods'_highest_and_lowest_ionisation_energies": [1.8e-16, 3.1e-16]}, "kT = 3 eV": {"value": 2.1e-15, "with_the_methods'_highest_and_lowest_ionisation_energies": [1.5e-15, 2.1e-15]}, "kT = 5 eV": {"value": 1.4e-14, "with_the_methods'_highest_and_lowest_ionisation_energies": [1.2e-14, 1.4e-14]}, "kT = 10 eV": {"value": 8e-14, "with_the_methods'_highest_and_lowest_ionisation_energies": [7.4e-14, 8e-14]}}, "on_G₀W₀'s_levels": {"G₀W₀_levels_[binding_eV,kinetic_eV,electrons,make-up]": [[7.9, 164.4, 2, "60% Ni 3d"], [8.2, 159.3, 4, "59% Ni 3d, 22% C 2p"], [9.0, 201.7, 4, "86% Ni 3d"], [11.1, 80.8, 2, "67% C 2p, 28% Ni 3d"], [13.3, 30.0, 2, "50% C 2p, 46% H 1s"], [14.6, 79.6, 2, "31% C 2s, 24% C 2p"], [14.7, 72.9, 2, "31% C 2p, 27% C 2s"], [14.9, 42.7, 2, "60% C 2p, 21% H 1s"], [15.9, 54.8, 12, "65% O 2p, 30% C 2p"], [16.2, 50.1, 2, "32% O 2p, 31% C 2p"], [16.5, 32.7, 2, "58% C 2p, 21% H 1s"], [18.9, 72.1, 4, "55% O 2p, 20% O 2s"], [19.1, 61.8, 2, "37% O 2p, 27% C 2s"], [19.9, 35.3, 2, "35% C 2s, 35% H 1s"], [24.7, 40.1, 2, "64% C 2s, 21% H 1s"], [34.8, 78.9, 6, "58% O 2s"], [73.8, 125.7, 6, "99% Ni 3p", "DFT's"], [114.7, 66.1, 2, "97% Ni 3s", "DFT's"], [281.9, 435.4, 10, "99% C 1s", "DFT's"], [525.3, 793.7, 6, "100% O 1s", "DFT's"]], "BEB_cross_section_Å²": {"8 eV": 0.00568, "10 eV": 0.442, "12 eV": 1.03, "15 eV": 2.06, "20 eV": 5.16, "30 eV": 10.7, "50 eV": 16.1, "70 eV": 17.9, "100 eV": 18.4, "200 eV": 16.2, "500 eV": 10.4, "1000 eV": 6.62}, "its_peak": {"eV": 96, "Å²": 18.5}, "BEB_rate_coefficient_for_Maxwellian_electrons_m³_per_s": {"kT = 2 eV": 5.5e-16, "kT = 3 eV": 3.5e-15, "kT = 5 eV": 2.1e-14, "kT = 10 eV": 1.1e-13}, "agreement": "Its first level, at 7.90 eV, is 3% above ωB97M-V's vertical ionisation energy without its spin–orbit shift. Its peak is 20% above that on Hartree–Fock's levels, and its rate at kT = 3 eV is 65% above theirs."}, "in_ωB97M-V": {"dipole_moment_D": 1.63, "mean_polarisability_Å³": 14.5}, "atoms_in_ωB97X-D3(BJ)_Å": "Ni 0.000 0.000 0.000; C 2.092 -0.457 -0.014; C 1.699 -0.231 1.283; H 2.165 -1.471 -0.415; H 2.599 0.325 -0.586; H 1.449 -1.060 1.951; H 1.886 0.734 1.762; C -0.852 1.155 1.110; O -1.394 1.882 1.801; C -0.006 0.665 -1.689; O -0.018 1.084 -2.748; C -0.843 -1.649 0.033; O -1.385 -2.649 0.044", "notes_on_the_results": {"doubts": ["The double hybrid lies 1.46 eV outside the other functionals' range for the vertical ionisation energy. Either side may be wrong, as where one determinant describes a species badly."]}, "run_times": ["ωB97X-D3(BJ) relaxations of a neutral species, with its vibrations, and its single points in four functionals and with spin–orbit coupling, and its ions at that structure, its Hartree–Fock orbitals and its dipole in small fields, in PySCF (13 atoms): 913 s on 8 vCPUs (AMD EPYC).", "ωB97X-D3(BJ) single points of a neutral and its cation, with the neutral's Hartree–Fock orbitals and G0W0 levels, in PySCF (13 atoms): 170 s on 8 vCPUs (Intel Xeon)."]}